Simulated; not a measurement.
{"material": "amorphous B₀.₈Ti₀.₂O₁.₁₆N₀.₂₉ on GaN", "family": "amorphous insulators on GaN and silicon carbide", "design": {"channel": "GaN", "host": "B", "guest": "Ti", "share": 0.2, "nitrogen": 0.2}, "what": "one periodic stack of amorphous B₀.₈Ti₀.₂O₁.₁₆N₀.₂₉ and GaN(0001), with two interfaces", "formula": "Ga120Ti11B44H18N138O70", "method": "Quenched from the melt with the learned potential PET-MAD, and partly relaxed in r²SCAN with the channel's inner planes held. The barriers use this stack's line-up, HSE06 edges for the channel, and dielectric-dependent PBE0 edges for the vibrating glass. The channel is two mirrored halves, whose backs are capped with hydrogen and face each other across a gap.", "check_against_measurements": {"summary": "Barriers for holes were compared with 18 photoemission values from three groups, mostly of simple oxides on GaN. A change of insulator within one group's values was 0.63 eV off, against 1.03 eV for predicting no change, but among the metal oxides alone it was hardly better than predicting no change. Barriers for electrons failed the same check (1.6 eV off, no better than no change), and oxynitrides, the interface's own dipole and the other properties are unchecked.", "properties": {"barrier for holes": {"bar": "missed, with an error in a change of 0.63 eV, where 0.5 was allowed and predicting no change gives 1.03", "least_change_taken_as_resolved": "0.65 eV"}}, "failed": {"barrier for electrons": "an error in a change of 1.63 eV, against a bar of 0.50 and 1.60 for predicting no change"}}, "known_limit": "Against 12 measured cases on GaN and SiC, ten of this method's conduction edges were within about 0.8 eV, as often high as low. MgO's was about 3 eV too low, and that of an oxide of Al and Ti 1.5 eV too high. So a change in the barrier for electrons between insulators was no better than predicting none.", "caveats": ["By our own rule, a cell is partly crystallised if its cations' strongest Bragg peak is over half a perfect crystal's. Glassy ones have 0.15 to 0.4 of it, and some lie between.", "The hybrid's gaps of these glasses can miss those of real films by about 2 eV either way. Silica's is 9.9 eV against a measured 8.9 (Afanas'ev and Stesmans, 2000), and MgO's barriers on GaN are 2.3 eV for holes and 0.1 for electrons, against a measured 1.2 and 2.8 (Supardan and colleagues, 2019)."], "quench_ps": 13.8, "partly_crystallised": false, "strongest_bragg_peak_of_the_cations": 0.228, "barriers_ev": {"electrons": 2.477, "holes": 0.286}, "r2scan_gap_at_one_k_point_ev": 0.186, "largest_force_left_ev_angstrom": 0.111, "structure_from_learned_potential": {"lattice_angstrom": [[9.567, 5.524, 0.0], [-9.567, 5.524, 0.0], [0.0, 0.0, 49.232]], "sites_fractional": [["Ga", 0.0, 0.5019, 0.5685], ["Ga", 0.1644, 0.8314, 0.5698], ["Ga", 0.0022, 0.996, 0.5683], ["Ga", 0.1654, 0.334, 0.5631], ["Ga", 0.33, 0.6706, 0.5666], ["Ga", 0.3411, 0.1773, 0.5714], ["Ga", 0.4977, 0.5046, 0.5698], ["Ga", 0.674, 0.8371, 0.5683], ["Ga", 0.4965, 0.0001, 0.5702], ["Ga", 0.6686, 0.3312, 0.5677], ["Ga", 0.8241, 0.6533, 0.5722], ["Ga", 0.8362, 0.1661, 0.5694], ["N", 0.1642, 0.6667, 0.555], ["N", 0.3307, 0.0049, 0.5578], ["N", 0.1698, 0.168, 0.5575], ["N", 0.3314, 0.5026, 0.5558], ["N", 0.5039, 0.8356, 0.5574], ["N", 0.5047, 0.3402, 0.5564], ["N", 0.6656, 0.6668, 0.557], ["N", 0.8384, 0.0021, 0.5559], ["N", 0.6669, 0.1615, 0.5566], ["N", 0.833, 0.4985, 0.5562], ["N", 0.9937, 0.8227, 0.557], ["N", 0.9996, 0.3343, 0.5558], ["Ga", 0.1657, 0.6668, 0.5162], ["Ga", 0.3327, 0.0006, 0.5177], ["Ga", 0.1675, 0.1651, 0.5166], ["Ga", 0.3348, 0.5015, 0.5158], ["Ga", 0.5014, 0.8347, 0.517], ["Ga", 0.5005, 0.3341, 0.517], ["Ga", 0.6674, 0.6665, 0.5172], ["Ga", 0.8341, 0.0005, 0.5166], ["Ga", 0.6665, 0.1655, 0.517], ["Ga", 0.8333, 0.5008, 0.5168], ["Ga", 0.9987, 0.8303, 0.5175], ["Ga", 0.9984, 0.3336, 0.516], ["N", 0.0, 0.5, 0.5041], ["N", 0.1667, 0.8333, 0.5041], ["N", 0.0, 0.0, 0.5041], ["N", 0.1667, 0.3333, 0.5041], ["N", 0.3333, 0.6667, 0.5041], ["N", 0.3333, 0.1667, 0.5041], ["N", 0.5, 0.5, 0.5041], ["N", 0.6667, 0.8333, 0.5041], ["N", 0.5, 0.0, 0.5041], ["N", 0.6667, 0.3333, 0.5041], ["N", 0.8333, 0.6667, 0.5041], ["N", 0.8333, 0.1667, 0.5041], ["Ga", 0.0, 0.5, 0.4644], ["Ga", 0.1667, 0.8333, 0.4644], ["Ga", 0.0, 0.0, 0.4644], ["Ga", 0.1667, 0.3333, 0.4644], ["Ga", 0.3333, 0.6667, 0.4644], ["Ga", 0.3333, 0.1667, 0.4644], ["Ga", 0.5, 0.5, 0.4644], ["Ga", 0.6667, 0.8333, 0.4644], ["Ga", 0.5, 0.0, 0.4644], ["Ga", 0.6667, 0.3333, 0.4644], ["Ga", 0.8333, 0.6667, 0.4644], ["Ga", 0.8333, 0.1667, 0.4644], ["N", 0.1667, 0.6667, 0.4514], ["N", 0.3333, 1.0, 0.4514], ["N", 0.1667, 0.1667, 0.4514], ["N", 0.3333, 0.5, 0.4514], ["N", 0.5, 0.8333, 0.4514], ["N", 0.5, 0.3333, 0.4514], ["N", 0.6667, 0.6667, 0.4514], ["N", 0.8333, 1.0, 0.4514], ["N", 0.6667, 0.1667, 0.4514], ["N", 0.8333, 0.5, 0.4514], ["N", 0.0, 0.8333, 0.4514], ["N", 1.0, 0.3333, 0.4514], ["Ga", 0.1667, 0.6667, 0.4116], ["Ga", 0.3333, 1.0, 0.4116], ["Ga", 0.1667, 0.1667, 0.4116], ["Ga", 0.3333, 0.5, 0.4116], ["Ga", 0.5, 0.8333, 0.4116], ["Ga", 0.5, 0.3333, 0.4116], ["Ga", 0.6667, 0.6667, 0.4116], ["Ga", 0.8333, 1.0, 0.4116], ["Ga", 0.6667, 0.1667, 0.4116], ["Ga", 0.8333, 0.5, 0.4116], ["Ga", 0.0, 0.8333, 0.4116], ["Ga", 1.0, 0.3333, 0.4116], ["N", 0.0, 0.5, 0.3986], ["N", 0.1667, 0.8333, 0.3986], ["N", 0.0, 0.0, 0.3986], ["N", 0.1667, 0.3333, 0.3986], ["N", 0.3333, 0.6667, 0.3986], ["N", 0.3333, 0.1667, 0.3986], ["N", 0.5, 0.5, 0.3986], ["N", 0.6667, 0.8333, 0.3986], ["N", 0.5, 0.0, 0.3986], ["N", 0.6667, 0.3333, 0.3986], ["N", 0.8333, 0.6667, 0.3986], ["N", 0.8333, 0.1667, 0.3986], ["Ga", 0.0, 0.5, 0.3589], ["Ga", 0.1667, 0.8333, 0.3589], ["Ga", 0.0, 0.0, 0.3589], ["Ga", 0.1667, 0.3333, 0.3589], ["Ga", 0.3333, 0.6667, 0.3589], ["Ga", 0.3333, 0.1667, 0.3589], ["Ga", 0.5, 0.5, 0.3589], ["Ga", 0.6667, 0.8333, 0.3589], ["Ga", 0.5, 0.0, 0.3589], ["Ga", 0.6667, 0.3333, 0.3589], ["Ga", 0.8333, 0.6667, 0.3589], ["Ga", 0.8333, 0.1667, 0.3589], ["N", 0.1667, 0.6667, 0.3459], ["N", 0.3333, 1.0, 0.3459], ["N", 0.1667, 0.1667, 0.3459], ["N", 0.3333, 0.5, 0.3459], ["N", 0.5, 0.8333, 0.3459], ["N", 0.5, 0.3333, 0.3459], ["N", 0.6667, 0.6667, 0.3459], ["N", 0.8333, 1.0, 0.3459], ["N", 0.6667, 0.1667, 0.3459], ["N", 0.8333, 0.5, 0.3459], ["N", 0.0, 0.8333, 0.3459], ["N", 1.0, 0.3333, 0.3459], ["H", 0.3333, 1.0, 0.3252], ["H", 0.1667, 0.1667, 0.3252], ["H", 0.3333, 0.5, 0.3252], ["H", 0.5, 0.8333, 0.3252], ["H", 0.6667, 0.6667, 0.3252], ["H", 0.6667, 0.1667, 0.3252], ["H", 0.8333, 0.5, 0.3252], ["H", 0.0, 0.8333, 0.3252], ["H", 1.0, 0.3333, 0.3252], ["Ga", 0.002, 0.4969, 0.9998], ["Ga", 0.1671, 0.8322, 0.9998], ["Ga", 0.992, 0.9929, 0.0001], ["Ga", 0.167, 0.3278, 0.001], ["Ga", 0.3432, 0.6667, 0.9989], ["Ga", 0.3269, 0.1615, 0.0014], ["Ga", 0.5045, 0.4997, 0.0], ["Ga", 0.6719, 0.8342, 0.0005], ["Ga", 0.5031, 0.0004, 0.0029], ["Ga", 0.6633, 0.3319, 0.0011], ["Ga", 0.8332, 0.6619, 0.9986], ["Ga", 0.827, 0.1662, 0.9997], ["N", 0.1727, 0.6655, 0.0107], ["N", 0.3332, 0.9984, 0.0132], ["N", 0.1594, 0.1579, 0.0138], ["N", 0.3348, 0.4983, 0.0123], ["N", 0.5023, 0.8309, 0.0134], ["N", 0.4936, 0.3296, 0.013], ["N", 0.6703, 0.6647, 0.0139], ["N", 0.8311, 0.0037, 0.0131], ["N", 0.668, 0.1703, 0.0144], ["N", 0.8358, 0.4972, 0.0129], ["N", 0.9986, 0.8284, 0.0125], ["N", 0.999, 0.3279, 0.0124], ["Ga", 0.1679, 0.6666, 0.052], ["Ga", 0.333, 0.9998, 0.053], ["Ga", 0.1653, 0.1651, 0.0531], ["Ga", 0.334, 0.5002, 0.0525], ["Ga", 0.5004, 0.8322, 0.053], ["Ga", 0.4992, 0.3333, 0.0529], ["Ga", 0.6677, 0.6664, 0.0529], ["Ga", 0.833, 0.0007, 0.0528], ["Ga", 0.6678, 0.1678, 0.0535], ["Ga", 0.8339, 0.5003, 0.0525], ["Ga", 0.9992, 0.8322, 0.0524], ["Ga", 0.9994, 0.3321, 0.0525], ["N", 0.0, 0.5, 0.0658], ["N", 0.1667, 0.8333, 0.0658], ["N", 0.0, 0.0, 0.0658], ["N", 0.1667, 0.3333, 0.0658], ["N", 0.3333, 0.6667, 0.0658], ["N", 0.3333, 0.1667, 0.0658], ["N", 0.5, 0.5, 0.0658], ["N", 0.6667, 0.8333, 0.0658], ["N", 0.5, 0.0, 0.0658], ["N", 0.6667, 0.3333, 0.0658], ["N", 0.8333, 0.6667, 0.0658], ["N", 0.8333, 0.1667, 0.0658], ["Ga", 0.0, 0.5, 0.1055], ["Ga", 0.1667, 0.8333, 0.1055], ["Ga", 0.0, 0.0, 0.1055], ["Ga", 0.1667, 0.3333, 0.1055], ["Ga", 0.3333, 0.6667, 0.1055], ["Ga", 0.3333, 0.1667, 0.1055], ["Ga", 0.5, 0.5, 0.1055], ["Ga", 0.6667, 0.8333, 0.1055], ["Ga", 0.5, 0.0, 0.1055], ["Ga", 0.6667, 0.3333, 0.1055], ["Ga", 0.8333, 0.6667, 0.1055], ["Ga", 0.8333, 0.1667, 0.1055], ["N", 0.1667, 0.6667, 0.1185], ["N", 0.3333, 1.0, 0.1185], ["N", 0.1667, 0.1667, 0.1185], ["N", 0.3333, 0.5, 0.1185], ["N", 0.5, 0.8333, 0.1185], ["N", 0.5, 0.3333, 0.1185], ["N", 0.6667, 0.6667, 0.1185], ["N", 0.8333, 1.0, 0.1185], ["N", 0.6667, 0.1667, 0.1185], ["N", 0.8333, 0.5, 0.1185], ["N", 0.0, 0.8333, 0.1185], ["N", 1.0, 0.3333, 0.1185], ["Ga", 0.1667, 0.6667, 0.1583], ["Ga", 0.3333, 1.0, 0.1583], ["Ga", 0.1667, 0.1667, 0.1583], ["Ga", 0.3333, 0.5, 0.1583], ["Ga", 0.5, 0.8333, 0.1583], ["Ga", 0.5, 0.3333, 0.1583], ["Ga", 0.6667, 0.6667, 0.1583], ["Ga", 0.8333, 1.0, 0.1583], ["Ga", 0.6667, 0.1667, 0.1583], ["Ga", 0.8333, 0.5, 0.1583], ["Ga", 0.0, 0.8333, 0.1583], ["Ga", 1.0, 0.3333, 0.1583], ["N", 0.0, 0.5, 0.1713], ["N", 0.1667, 0.8333, 0.1713], ["N", 0.0, 0.0, 0.1713], ["N", 0.1667, 0.3333, 0.1713], ["N", 0.3333, 0.6667, 0.1713], ["N", 0.3333, 0.1667, 0.1713], ["N", 0.5, 0.5, 0.1713], ["N", 0.6667, 0.8333, 0.1713], ["N", 0.5, 0.0, 0.1713], ["N", 0.6667, 0.3333, 0.1713], ["N", 0.8333, 0.6667, 0.1713], ["N", 0.8333, 0.1667, 0.1713], ["Ga", 0.0, 0.5, 0.211], ["Ga", 0.1667, 0.8333, 0.211], ["Ga", 0.0, 0.0, 0.211], ["Ga", 0.1667, 0.3333, 0.211], ["Ga", 0.3333, 0.6667, 0.211], ["Ga", 0.3333, 0.1667, 0.211], ["Ga", 0.5, 0.5, 0.211], ["Ga", 0.6667, 0.8333, 0.211], ["Ga", 0.5, 0.0, 0.211], ["Ga", 0.6667, 0.3333, 0.211], ["Ga", 0.8333, 0.6667, 0.211], ["Ga", 0.8333, 0.1667, 0.211], ["N", 0.1667, 0.6667, 0.224], ["N", 0.3333, 1.0, 0.224], ["N", 0.1667, 0.1667, 0.224], ["N", 0.3333, 0.5, 0.224], ["N", 0.5, 0.8333, 0.224], ["N", 0.5, 0.3333, 0.224], ["N", 0.6667, 0.6667, 0.224], ["N", 0.8333, 1.0, 0.224], ["N", 0.6667, 0.1667, 0.224], ["N", 0.8333, 0.5, 0.224], ["N", 0.0, 0.8333, 0.224], ["N", 1.0, 0.3333, 0.224], ["H", 0.3333, 1.0, 0.2447], ["H", 0.1667, 0.1667, 0.2447], ["H", 0.3333, 0.5, 0.2447], ["H", 0.5, 0.8333, 0.2447], ["H", 0.6667, 0.6667, 0.2447], ["H", 0.6667, 0.1667, 0.2447], ["H", 0.8333, 0.5, 0.2447], ["H", 0.0, 0.8333, 0.2447], ["H", 1.0, 0.3333, 0.2447], ["B", 0.6401, 0.0756, 0.9498], ["O", 0.8168, 0.9889, 0.6901], ["N", 0.9736, 0.7282, 0.7922], ["O", 0.4968, 0.2345, 0.8866], ["O", 0.788, 0.5838, 0.6594], ["B", 0.3822, 0.6801, 0.9318], ["N", 0.46, 0.4993, 0.6083], ["O", 0.9145, 0.6024, 0.7115], ["N", 0.8809, 0.1767, 0.8671], ["O", 0.088, 0.7677, 0.6722], ["Ti", 0.2244, 0.2723, 0.7977], ["B", 0.9661, 0.8451, 0.8068], ["B", 0.3807, 0.9485, 0.7125], ["O", 0.8282, 0.0686, 0.7808], ["O", 0.3678, 0.4058, 0.7252], ["N", 0.6715, 0.0243, 0.6302], ["O", 0.6423, 0.8394, 0.7704], ["O", 0.9352, 0.9358, 0.8795], ["B", 0.5565, 0.6759, 0.9599], ["O", 0.288, 0.1751, 0.7764], ["B", 0.5091, 0.3648, 0.8934], ["N", 0.6492, 0.043, 0.7476], ["O", 0.178, 0.8542, 0.9625], ["O", 0.5955, 0.4651, 0.9096], ["O", 0.4626, 0.9879, 0.6069], ["O", 0.3882, 0.2472, 0.607], ["O", 0.3637, 0.5017, 0.6616], ["B", 0.9491, 0.2465, 0.8885], ["O", 0.8577, 0.2462, 0.6484], ["O", 0.3618, 0.0577, 0.7052], ["B", 0.1253, 0.6807, 0.661], ["Ti", 0.9063, 0.7261, 0.6812], ["O", 0.8088, 0.7785, 0.705], ["O", 0.3683, 0.9934, 0.9206], ["B", 0.175, 0.5018, 0.856], ["N", 0.794, 0.6371, 0.6113], ["Ti", 0.8753, 0.8325, 0.6222], ["N", 0.5367, 0.6067, 0.748], ["O", 0.7808, 0.4681, 0.8012], ["Ti", 0.0835, 0.9264, 0.8664], ["O", 0.0421, 0.1531, 0.8047], ["B", 0.6131, 0.285, 0.6263], ["O", 0.0761, 0.9268, 0.9122], ["O", 0.5899, 0.4211, 0.7322], ["O", 0.0328, 0.8896, 0.8317], ["B", 0.4658, 0.3773, 0.6172], ["B", 0.8514, 0.0875, 0.8475], ["Ti", 0.704, 0.4811, 0.9421], ["B", 0.6077, 0.3348, 0.7154], ["N", 0.954, 0.24, 0.7077], ["O", 0.1921, 0.9321, 0.7809], ["O", 0.9933, 0.4887, 0.6055], ["B", 0.9451, 0.9104, 0.9069], ["O", 0.2619, 0.0783, 0.867], ["B", 0.4614, 0.939, 0.9212], ["O", 0.4229, 0.6742, 0.9609], ["O", 0.6081, 0.0432, 0.9231], ["B", 0.1059, 0.7911, 0.7775], ["N", 0.3731, 0.3379, 0.8796], ["O", 0.322, 0.5433, 0.9202], ["B", 0.5233, 0.3383, 0.6666], ["N", 0.2475, 0.4231, 0.7794], ["B", 0.6033, 0.7532, 0.7479], ["N", 0.8639, 0.5095, 0.7605], ["B", 0.0884, 0.6612, 0.8619], ["Ti", 0.004, 0.4113, 0.6355], ["O", 0.2484, 0.7281, 0.6457], ["B", 0.5928, 0.9457, 0.7249], ["Ti", 0.3236, 0.5209, 0.7496], ["O", 0.6931, 0.2547, 0.7724], ["O", 0.1423, 0.7118, 0.7625], ["O", 0.8321, 0.8652, 0.9228], ["O", 0.5608, 0.1647, 0.6405], ["B", 0.5583, 0.0536, 0.6265], ["O", 0.9469, 0.9622, 0.9637], ["B", 0.7502, 0.8595, 0.7062], ["B", 0.8091, 0.1503, 0.628], ["O", 0.7267, 0.862, 0.6068], ["O", 0.5409, 0.7711, 0.6378], ["N", 0.6372, 0.8401, 0.7222], ["B", 0.5026, 0.4804, 0.7339], ["Ti", 0.3956, 0.5983, 0.6296], ["O", 0.1507, 0.4729, 0.7253], ["B", 0.8225, 0.8755, 0.9509], ["O", 0.3471, 0.7055, 0.7498], ["N", 0.4093, 0.797, 0.9188], ["B", 0.2248, 0.0476, 0.7653], ["N", 0.5863, 0.3993, 0.6372], ["B", 0.7087, 0.9836, 0.768], ["O", 0.3139, 0.6807, 0.6043], ["B", 0.9056, 0.0363, 0.8003], ["Ti", 0.2324, 0.3789, 0.9051], ["B", 0.2445, 0.7435, 0.6179], ["O", 0.3326, 0.3381, 0.8302], ["O", 0.6892, 0.3109, 0.6039], ["O", 0.0169, 0.9671, 0.6044], ["O", 0.8269, 0.629, 0.9614], ["B", 0.6442, 0.8855, 0.6256], ["O", 0.9075, 0.9083, 0.7938], ["Ti", 0.9092, 0.3453, 0.9383], ["B", 0.7291, 0.5468, 0.6343], ["O", 0.1736, 0.7967, 0.6058], ["B", 0.8861, 0.1139, 0.6988], ["O", 0.2707, 0.8389, 0.7249], ["O", 0.5032, 0.9518, 0.7065], ["O", 0.6069, 0.3518, 0.6873], ["O", 0.0132, 0.4642, 0.9631], ["B", 0.2516, 0.2153, 0.6773], ["N", 0.6827, 0.8077, 0.9623], ["O", 0.042, 0.5372, 0.6623], ["O", 0.8188, 0.4207, 0.9235], ["N", 0.1166, 0.5751, 0.8491], ["O", 0.1803, 0.421, 0.6315], ["O", 0.8908, 0.1844, 0.6052], ["B", 0.3662, 0.1985, 0.8766], ["O", 0.1859, 0.1119, 0.6954], ["O", 0.1896, 0.3116, 0.9644], ["N", 0.2316, 0.4284, 0.8642], ["B", 0.2308, 0.2323, 0.9514], ["O", 0.5319, 0.0155, 0.967], ["O", 0.6341, 0.3379, 0.9645], ["O", 0.7826, 0.17, 0.959], ["O", 0.9133, 0.8597, 0.6568], ["B", 0.7647, 0.3916, 0.7775], ["B", 0.3205, 0.3744, 0.8552], ["O", 0.2785, 0.1466, 0.9633], ["O", 0.1713, 0.265, 0.6658], ["O", 0.0617, 0.7464, 0.8734], ["B", 0.0553, 0.3584, 0.7172], ["B", 0.2368, 0.3927, 0.6543], ["O", 0.2286, 0.2262, 0.9237], ["B", 0.8923, 0.5575, 0.7351], ["O", 0.1866, 0.0265, 0.7382], ["O", 0.8208, 0.0067, 0.8276], ["B", 0.6623, 0.1808, 0.748], ["Ti", 0.2235, 0.9825, 0.938], ["O", 0.6467, 0.2409, 0.7245], ["O", 0.383, 0.266, 0.6669], ["B", 0.2587, 0.7515, 0.746], ["B", 0.247, 0.0653, 0.7137], ["O", 0.543, 0.5452, 0.962], ["B", 0.88, 0.5861, 0.7869], ["N", 0.0255, 0.3216, 0.9096]]}, "structure_after_r2scan": {"lattice_angstrom": [[9.567, 5.524, 0.0], [-9.567, 5.524, 0.0], [0.0, 0.0, 49.232]], "sites_fractional": [["Ga", 0.0009, 0.5022, 0.569], ["Ga", 0.1645, 0.8327, 0.5699], ["Ga", 0.002, 0.9964, 0.5689], ["Ga", 0.1647, 0.334, 0.5641], ["Ga", 0.3295, 0.6713, 0.5681], ["Ga", 0.342, 0.1785, 0.5724], ["Ga", 0.4978, 0.5054, 0.5709], ["Ga", 0.6743, 0.8377, 0.5687], ["Ga", 0.4971, 0.0014, 0.571], ["Ga", 0.6697, 0.3325, 0.5687], ["Ga", 0.825, 0.6544, 0.5733], ["Ga", 0.8376, 0.1662, 0.5698], ["N", 0.1653, 0.6675, 0.5552], ["N", 0.332, 0.0064, 0.558], ["N", 0.1707, 0.1687, 0.5577], ["N", 0.3311, 0.5035, 0.5565], ["N", 0.5034, 0.8359, 0.5578], ["N", 0.5053, 0.3412, 0.5569], ["N", 0.6658, 0.6672, 0.5574], ["N", 0.8387, 0.0021, 0.5558], ["N", 0.6679, 0.1628, 0.5571], ["N", 0.8341, 0.4994, 0.5566], ["N", 0.9939, 0.8236, 0.5571], ["N", 0.9997, 0.3346, 0.5557], ["Ga", 0.166, 0.6669, 0.5165], ["Ga", 0.333, 0.0011, 0.518], ["Ga", 0.1677, 0.1653, 0.517], ["Ga", 0.3347, 0.5018, 0.5165], ["Ga", 0.5012, 0.8347, 0.5175], ["Ga", 0.5008, 0.3344, 0.5175], ["Ga", 0.6675, 0.6665, 0.5177], ["Ga", 0.8341, 0.0004, 0.5168], ["Ga", 0.6666, 0.1657, 0.5175], ["Ga", 0.8334, 0.5011, 0.5173], ["Ga", 0.9985, 0.8302, 0.5178], ["Ga", 0.9986, 0.3337, 0.5162], ["N", 0.0, 0.5, 0.5041], ["N", 0.1667, 0.8333, 0.5041], ["N", 0.0, 0.0, 0.5041], ["N", 0.1667, 0.3333, 0.5041], ["N", 0.3333, 0.6667, 0.5041], ["N", 0.3333, 0.1667, 0.5041], ["N", 0.5, 0.5, 0.5041], ["N", 0.6667, 0.8333, 0.5041], ["N", 0.5, 0.0, 0.5041], ["N", 0.6667, 0.3333, 0.5041], ["N", 0.8333, 0.6667, 0.5041], ["N", 0.8333, 0.1667, 0.5041], ["Ga", 0.0, 0.5, 0.4644], ["Ga", 0.1667, 0.8333, 0.4644], ["Ga", 0.0, 0.0, 0.4644], ["Ga", 0.1667, 0.3333, 0.4644], ["Ga", 0.3333, 0.6667, 0.4644], ["Ga", 0.3333, 0.1667, 0.4644], ["Ga", 0.5, 0.5, 0.4644], ["Ga", 0.6667, 0.8333, 0.4644], ["Ga", 0.5, 0.0, 0.4644], ["Ga", 0.6667, 0.3333, 0.4644], ["Ga", 0.8333, 0.6667, 0.4644], ["Ga", 0.8333, 0.1667, 0.4644], ["N", 0.1667, 0.6667, 0.4514], ["N", 0.3333, 1.0, 0.4514], ["N", 0.1667, 0.1667, 0.4514], ["N", 0.3333, 0.5, 0.4514], ["N", 0.5, 0.8333, 0.4514], ["N", 0.5, 0.3333, 0.4514], ["N", 0.6667, 0.6667, 0.4514], ["N", 0.8333, 1.0, 0.4514], ["N", 0.6667, 0.1667, 0.4514], ["N", 0.8333, 0.5, 0.4514], ["N", 0.0, 0.8333, 0.4514], ["N", 1.0, 0.3333, 0.4514], ["Ga", 0.1667, 0.6667, 0.4116], ["Ga", 0.3333, 1.0, 0.4116], ["Ga", 0.1667, 0.1667, 0.4116], ["Ga", 0.3333, 0.5, 0.4116], ["Ga", 0.5, 0.8333, 0.4116], ["Ga", 0.5, 0.3333, 0.4116], ["Ga", 0.6667, 0.6667, 0.4116], ["Ga", 0.8333, 1.0, 0.4116], ["Ga", 0.6667, 0.1667, 0.4116], ["Ga", 0.8333, 0.5, 0.4116], ["Ga", 0.0, 0.8333, 0.4116], ["Ga", 1.0, 0.3333, 0.4116], ["N", 0.0, 0.5, 0.3986], ["N", 0.1667, 0.8333, 0.3986], ["N", 0.0, 0.0, 0.3986], ["N", 0.1667, 0.3333, 0.3986], ["N", 0.3333, 0.6667, 0.3986], ["N", 0.3333, 0.1667, 0.3986], ["N", 0.5, 0.5, 0.3986], ["N", 0.6667, 0.8333, 0.3986], ["N", 0.5, 0.0, 0.3986], ["N", 0.6667, 0.3333, 0.3986], ["N", 0.8333, 0.6667, 0.3986], ["N", 0.8333, 0.1667, 0.3986], ["Ga", 0.0, 0.5, 0.3589], ["Ga", 0.1667, 0.8333, 0.3589], ["Ga", 0.0, 0.0, 0.3589], ["Ga", 0.1667, 0.3333, 0.3589], ["Ga", 0.3333, 0.6667, 0.3589], ["Ga", 0.3333, 0.1667, 0.3589], ["Ga", 0.5, 0.5, 0.3589], ["Ga", 0.6667, 0.8333, 0.3589], ["Ga", 0.5, 0.0, 0.3589], ["Ga", 0.6667, 0.3333, 0.3589], ["Ga", 0.8333, 0.6667, 0.3589], ["Ga", 0.8333, 0.1667, 0.3589], ["N", 0.1667, 0.6667, 0.3459], ["N", 0.3333, 1.0, 0.3459], ["N", 0.1667, 0.1667, 0.3459], ["N", 0.3333, 0.5, 0.3459], ["N", 0.5, 0.8333, 0.3459], ["N", 0.5, 0.3333, 0.3459], ["N", 0.6667, 0.6667, 0.3459], ["N", 0.8333, 1.0, 0.3459], ["N", 0.6667, 0.1667, 0.3459], ["N", 0.8333, 0.5, 0.3459], ["N", 0.0, 0.8333, 0.3459], ["N", 1.0, 0.3333, 0.3459], ["H", 0.3333, 1.0, 0.3252], ["H", 0.1667, 0.1667, 0.3252], ["H", 0.3333, 0.5, 0.3252], ["H", 0.5, 0.8333, 0.3252], ["H", 0.6667, 0.6667, 0.3252], ["H", 0.6667, 0.1667, 0.3252], ["H", 0.8333, 0.5, 0.3252], ["H", 0.0, 0.8333, 0.3252], ["H", 1.0, 0.3333, 0.3252], ["Ga", 0.0005, 0.4977, 0.9997], ["Ga", 0.1661, 0.8338, 0.9996], ["Ga", 0.9906, 0.9942, 0.9999], ["Ga", 0.1661, 0.329, 0.0009], ["Ga", 0.3415, 0.6677, 0.9987], ["Ga", 0.3256, 0.1629, 0.0008], ["Ga", 0.5028, 0.5014, 0.0002], ["Ga", 0.6702, 0.8354, 0.0006], ["Ga", 0.5021, 0.0013, 0.003], ["Ga", 0.6619, 0.3334, 0.0008], ["Ga", 0.8318, 0.6631, 0.9988], ["Ga", 0.8257, 0.1675, 0.9993], ["N", 0.1712, 0.6667, 0.0109], ["N", 0.3326, 0.0003, 0.0132], ["N", 0.1585, 0.1587, 0.0138], ["N", 0.3334, 0.4993, 0.0127], ["N", 0.501, 0.8318, 0.0137], ["N", 0.4923, 0.331, 0.013], ["N", 0.6692, 0.666, 0.0141], ["N", 0.8298, 0.0048, 0.0133], ["N", 0.6672, 0.172, 0.0145], ["N", 0.8344, 0.4981, 0.0129], ["N", 0.9978, 0.83, 0.0126], ["N", 0.998, 0.3288, 0.0124], ["Ga", 0.1679, 0.6668, 0.0518], ["Ga", 0.3328, 0.0002, 0.0528], ["Ga", 0.1651, 0.1652, 0.0529], ["Ga", 0.3338, 0.5003, 0.0524], ["Ga", 0.5002, 0.8323, 0.0529], ["Ga", 0.4988, 0.3334, 0.0527], ["Ga", 0.6676, 0.6666, 0.0529], ["Ga", 0.8328, 0.001, 0.0527], ["Ga", 0.6678, 0.1682, 0.0533], ["Ga", 0.8336, 0.5004, 0.0524], ["Ga", 0.9991, 0.8325, 0.0522], ["Ga", 0.9992, 0.3321, 0.0523], ["N", 0.0, 0.5, 0.0658], ["N", 0.1667, 0.8333, 0.0658], ["N", 0.0, 0.0, 0.0658], ["N", 0.1667, 0.3333, 0.0658], ["N", 0.3333, 0.6667, 0.0658], ["N", 0.3333, 0.1667, 0.0658], ["N", 0.5, 0.5, 0.0658], ["N", 0.6667, 0.8333, 0.0658], ["N", 0.5, 0.0, 0.0658], ["N", 0.6667, 0.3333, 0.0658], ["N", 0.8333, 0.6667, 0.0658], ["N", 0.8333, 0.1667, 0.0658], ["Ga", 0.0, 0.5, 0.1055], ["Ga", 0.1667, 0.8333, 0.1055], ["Ga", 0.0, 0.0, 0.1055], ["Ga", 0.1667, 0.3333, 0.1055], ["Ga", 0.3333, 0.6667, 0.1055], ["Ga", 0.3333, 0.1667, 0.1055], ["Ga", 0.5, 0.5, 0.1055], ["Ga", 0.6667, 0.8333, 0.1055], ["Ga", 0.5, 0.0, 0.1055], ["Ga", 0.6667, 0.3333, 0.1055], ["Ga", 0.8333, 0.6667, 0.1055], ["Ga", 0.8333, 0.1667, 0.1055], ["N", 0.1667, 0.6667, 0.1185], ["N", 0.3333, 1.0, 0.1185], ["N", 0.1667, 0.1667, 0.1185], ["N", 0.3333, 0.5, 0.1185], ["N", 0.5, 0.8333, 0.1185], ["N", 0.5, 0.3333, 0.1185], ["N", 0.6667, 0.6667, 0.1185], ["N", 0.8333, 1.0, 0.1185], ["N", 0.6667, 0.1667, 0.1185], ["N", 0.8333, 0.5, 0.1185], ["N", 0.0, 0.8333, 0.1185], ["N", 1.0, 0.3333, 0.1185], ["Ga", 0.1667, 0.6667, 0.1583], ["Ga", 0.3333, 1.0, 0.1583], ["Ga", 0.1667, 0.1667, 0.1583], ["Ga", 0.3333, 0.5, 0.1583], ["Ga", 0.5, 0.8333, 0.1583], ["Ga", 0.5, 0.3333, 0.1583], ["Ga", 0.6667, 0.6667, 0.1583], ["Ga", 0.8333, 1.0, 0.1583], ["Ga", 0.6667, 0.1667, 0.1583], ["Ga", 0.8333, 0.5, 0.1583], ["Ga", 0.0, 0.8333, 0.1583], ["Ga", 1.0, 0.3333, 0.1583], ["N", 0.0, 0.5, 0.1713], ["N", 0.1667, 0.8333, 0.1713], ["N", 0.0, 0.0, 0.1713], ["N", 0.1667, 0.3333, 0.1713], ["N", 0.3333, 0.6667, 0.1713], ["N", 0.3333, 0.1667, 0.1713], ["N", 0.5, 0.5, 0.1713], ["N", 0.6667, 0.8333, 0.1713], ["N", 0.5, 0.0, 0.1713], ["N", 0.6667, 0.3333, 0.1713], ["N", 0.8333, 0.6667, 0.1713], ["N", 0.8333, 0.1667, 0.1713], ["Ga", 0.0, 0.5, 0.211], ["Ga", 0.1667, 0.8333, 0.211], ["Ga", 0.0, 0.0, 0.211], ["Ga", 0.1667, 0.3333, 0.211], ["Ga", 0.3333, 0.6667, 0.211], ["Ga", 0.3333, 0.1667, 0.211], ["Ga", 0.5, 0.5, 0.211], ["Ga", 0.6667, 0.8333, 0.211], ["Ga", 0.5, 0.0, 0.211], ["Ga", 0.6667, 0.3333, 0.211], ["Ga", 0.8333, 0.6667, 0.211], ["Ga", 0.8333, 0.1667, 0.211], ["N", 0.1667, 0.6667, 0.224], ["N", 0.3333, 1.0, 0.224], ["N", 0.1667, 0.1667, 0.224], ["N", 0.3333, 0.5, 0.224], ["N", 0.5, 0.8333, 0.224], ["N", 0.5, 0.3333, 0.224], ["N", 0.6667, 0.6667, 0.224], ["N", 0.8333, 1.0, 0.224], ["N", 0.6667, 0.1667, 0.224], ["N", 0.8333, 0.5, 0.224], ["N", 0.0, 0.8333, 0.224], ["N", 1.0, 0.3333, 0.224], ["H", 0.3333, 1.0, 0.2447], ["H", 0.1667, 0.1667, 0.2447], ["H", 0.3333, 0.5, 0.2447], ["H", 0.5, 0.8333, 0.2447], ["H", 0.6667, 0.6667, 0.2447], ["H", 0.6667, 0.1667, 0.2447], ["H", 0.8333, 0.5, 0.2447], ["H", 0.0, 0.8333, 0.2447], ["H", 1.0, 0.3333, 0.2447], ["B", 0.6394, 0.0784, 0.9502], ["O", 0.8444, 0.0348, 0.6953], ["N", 0.0044, 0.7548, 0.7926], ["O", 0.4857, 0.2543, 0.8906], ["O", 0.7687, 0.6131, 0.6607], ["B", 0.3761, 0.6846, 0.9324], ["N", 0.4599, 0.5021, 0.6093], ["O", 0.9196, 0.6265, 0.7103], ["N", 0.8638, 0.1741, 0.8678], ["O", 0.0873, 0.7945, 0.6712], ["Ti", 0.2469, 0.3024, 0.7983], ["B", 0.9881, 0.8687, 0.8054], ["B", 0.393, 0.9655, 0.7179], ["O", 0.8498, 0.0932, 0.7815], ["O", 0.412, 0.4296, 0.7237], ["N", 0.6785, 0.0347, 0.6299], ["O", 0.6689, 0.8611, 0.7711], ["O", 0.9323, 0.9336, 0.8798], ["B", 0.5531, 0.6786, 0.96], ["O", 0.3241, 0.1997, 0.7841], ["B", 0.5047, 0.3886, 0.8953], ["N", 0.6675, 0.0614, 0.749], ["O", 0.178, 0.8593, 0.9627], ["O", 0.5962, 0.4889, 0.911], ["O", 0.4672, 0.9956, 0.6076], ["O", 0.3898, 0.2507, 0.6077], ["O", 0.3881, 0.5275, 0.6642], ["B", 0.9349, 0.2419, 0.8891], ["O", 0.867, 0.2569, 0.6476], ["O", 0.3697, 0.0702, 0.7094], ["B", 0.1157, 0.6994, 0.6607], ["Ti", 0.9064, 0.752, 0.6819], ["O", 0.8476, 0.8274, 0.7077], ["O", 0.3686, 0.9986, 0.9209], ["B", 0.1423, 0.4896, 0.8562], ["N", 0.7961, 0.6407, 0.6119], ["Ti", 0.8744, 0.8376, 0.6233], ["N", 0.5739, 0.6288, 0.7486], ["O", 0.8085, 0.4969, 0.7996], ["Ti", 0.0891, 0.9411, 0.8658], ["O", 0.066, 0.1779, 0.8052], ["B", 0.6168, 0.2932, 0.6274], ["O", 0.0726, 0.9255, 0.9129], ["O", 0.6331, 0.4486, 0.7326], ["O", 0.042, 0.9099, 0.8314], ["B", 0.4659, 0.3802, 0.6183], ["B", 0.8547, 0.0936, 0.8473], ["Ti", 0.7028, 0.4873, 0.9419], ["B", 0.6299, 0.3502, 0.7157], ["N", 0.956, 0.284, 0.7146], ["O", 0.2323, 0.9564, 0.7857], ["O", 0.0067, 0.4915, 0.6057], ["B", 0.9417, 0.9074, 0.9069], ["O", 0.2552, 0.1054, 0.869], ["B", 0.4622, 0.9452, 0.9214], ["O", 0.4196, 0.6787, 0.9618], ["O", 0.6086, 0.0504, 0.9234], ["B", 0.1467, 0.8154, 0.7825], ["N", 0.3729, 0.3663, 0.8809], ["O", 0.309, 0.5474, 0.9218], ["B", 0.527, 0.3474, 0.6681], ["N", 0.2638, 0.4331, 0.7745], ["B", 0.6297, 0.7741, 0.7486], ["N", 0.9021, 0.5396, 0.7595], ["B", 0.0876, 0.6681, 0.86], ["Ti", 0.0099, 0.4299, 0.6381], ["O", 0.2387, 0.7336, 0.6463], ["B", 0.606, 0.9618, 0.7267], ["Ti", 0.3563, 0.539, 0.7465], ["O", 0.725, 0.2837, 0.7714], ["O", 0.195, 0.732, 0.7728], ["O", 0.8289, 0.8608, 0.9231], ["O", 0.5657, 0.1724, 0.6413], ["B", 0.5643, 0.063, 0.6272], ["O", 0.9431, 0.9648, 0.9639], ["B", 0.7778, 0.8998, 0.7088], ["B", 0.8181, 0.1581, 0.6275], ["O", 0.7254, 0.8643, 0.6067], ["O", 0.5426, 0.7838, 0.6379], ["N", 0.6555, 0.8611, 0.723], ["B", 0.5447, 0.5073, 0.7338], ["Ti", 0.4029, 0.6067, 0.6312], ["O", 0.1975, 0.5032, 0.7193], ["B", 0.8194, 0.8758, 0.9509], ["O", 0.3823, 0.7227, 0.7506], ["N", 0.4103, 0.8037, 0.9198], ["B", 0.2597, 0.0748, 0.7718], ["N", 0.5877, 0.4049, 0.6384], ["B", 0.7312, 0.0053, 0.7687], ["O", 0.3133, 0.683, 0.6058], ["B", 0.9312, 0.0608, 0.7999], ["Ti", 0.2186, 0.3835, 0.9063], ["B", 0.242, 0.7465, 0.6185], ["O", 0.345, 0.3878, 0.8311], ["O", 0.6936, 0.3194, 0.6049], ["O", 0.0166, 0.9679, 0.6047], ["O", 0.8241, 0.634, 0.9619], ["B", 0.6469, 0.895, 0.6253], ["O", 0.937, 0.9363, 0.7916], ["Ti", 0.9012, 0.3485, 0.9381], ["B", 0.724, 0.558, 0.6356], ["O", 0.1734, 0.8004, 0.6057], ["B", 0.9019, 0.1587, 0.7047], ["O", 0.2944, 0.8672, 0.7344], ["O", 0.5094, 0.9625, 0.7096], ["O", 0.6146, 0.3604, 0.6878], ["O", 0.0069, 0.4643, 0.9633], ["B", 0.2665, 0.2413, 0.6837], ["N", 0.6801, 0.8098, 0.9625], ["O", 0.0205, 0.5577, 0.6623], ["O", 0.8155, 0.4299, 0.9233], ["N", 0.078, 0.5566, 0.8486], ["O", 0.1885, 0.4458, 0.6394], ["O", 0.8986, 0.1822, 0.6049], ["B", 0.3601, 0.2238, 0.8789], ["O", 0.2036, 0.1401, 0.7022], ["O", 0.187, 0.3131, 0.9645], ["N", 0.2063, 0.4249, 0.8661], ["B", 0.2281, 0.2344, 0.951], ["O", 0.5312, 0.0151, 0.9673], ["O", 0.6329, 0.3427, 0.9645], ["O", 0.7805, 0.1732, 0.9596], ["O", 0.9117, 0.8869, 0.657], ["B", 0.7965, 0.4207, 0.7761], ["B", 0.3167, 0.4008, 0.8565], ["O", 0.2764, 0.1491, 0.963], ["O", 0.1889, 0.3015, 0.6752], ["O", 0.0964, 0.7733, 0.8717], ["B", 0.0817, 0.3939, 0.718], ["B", 0.2531, 0.4219, 0.6614], ["O", 0.2246, 0.2297, 0.9234], ["B", 0.9076, 0.5835, 0.734], ["O", 0.2163, 0.0629, 0.7452], ["O", 0.8458, 0.0195, 0.8274], ["B", 0.6855, 0.2006, 0.7482], ["Ti", 0.2217, 0.9853, 0.9376], ["O", 0.6598, 0.2503, 0.7243], ["O", 0.3866, 0.2793, 0.669], ["B", 0.2954, 0.7721, 0.7527], ["B", 0.2652, 0.0899, 0.7197], ["O", 0.5381, 0.5478, 0.9628], ["B", 0.9116, 0.6139, 0.7858], ["N", 0.0112, 0.3163, 0.9105]]}, "definitions": "The barrier for holes is the channel's valence edge less the insulator's, and that for electrons is the insulator's conduction edge less the channel's. By our own rule, the glass's valence edge passes over one filled level for every 20 anions, which in oxides usually puts it 0.2 to 0.7 eV under the highest, and with nitrogen can put it further. Its conduction edge passes over up to as many empty levels that are spread over fewer than ten atoms.", "run_times": ["r²SCAN and HSE06 on the channel's crystal (4 atoms): 11 s on 16 vCPUs (Intel Xeon).", "melt, quench and vibrations of the glass with PET-MAD, 6 runs (135 atoms): 2,912 to 3,465 s each on 4 vCPUs (AMD EPYC).", "r²SCAN relaxation of the glass in the DFT code, 6 runs (135 atoms): 243 to 1,146 s each on 16 vCPUs (AMD EPYC, Intel Xeon).", "levels of the glass in the DFT code, once with HSE06 and twice with dielectric-dependent PBE0, 6 runs (135 atoms): 278 to 754 s each on 16 vCPUs (AMD EPYC, Intel Xeon).", "melt and quench of the insulator on the channel with PET-MAD, 10 runs (311 atoms): 881 to 1,618 s each on 16 vCPUs (AMD EPYC, Intel Xeon).", "r²SCAN relaxation of the stack in the DFT code, 10 runs (401 atoms): 342 to 1,033 s each on 16 vCPUs (AMD EPYC, Intel Xeon)."]}